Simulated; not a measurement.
{"formula": "CdZnS2", "space_group": "Pna2_1", "property": "point defect", "of": {"defect": "S on Zn's site"}, "method": {"name": "DD-RSH-CAM supercell at one k-point, with the atoms held where r²SCAN left them after a search in PBEsol, and corrected for its size", "program": "VASP 6.6.1, with our DFT code for the band gap and the permittivities, and pydefect 0.10.1 for the correction"}, "notes": ["Charges from +4 to −2 were calculated, in a supercell of 48 atoms whose images lie 9.5 Å apart. There, at one mean-value k-point, away from Γ, VASP relaxed 27 defect structures with PBEsol, and then, with r²SCAN, the best at each charge that the defect held. A relaxation stops, often at its first step in the second functional, once it is predicted to gain under 4 meV more in the first or 8 meV in the second, and that gain is counted. One that runs out of steps may have up to 50 meV left. The size correction (after Kumagai and Oba) uses a static permittivity of 8.6 to 9.2 by axis.", "Only the nearest neighbours are listed, so longer bonds may be left out.", "The remaining notes are on the crystal's structure and ground state.", "The gap in r²SCAN is typically 20 to 30% too narrow, by our tests."], "caution": "Some of these results are doubtful; see the notes after them.", "values": {"host_band_gap_eV": 3.33, "stable_charges": [2, 1, 0, -1, -2], "transition_levels": [{"charges": "+2/+1", "above_valence_band_eV": 0.56, "below_conduction_band_eV": 2.77}, {"charges": "+1/0", "above_valence_band_eV": 1.09, "below_conduction_band_eV": 2.24}, {"charges": "0/-1", "above_valence_band_eV": 2.38, "below_conduction_band_eV": 0.95}, {"charges": "-1/-2", "above_valence_band_eV": 2.6, "below_conduction_band_eV": 0.73}]}, "structure": {"cell": {"a": 6.866, "b": 7.988, "c": 6.5}, "sites": [["Cd", "4a", 0.0876, 0.1235, 0], ["Zn", "4a", 0.0781, 0.6261, -0.0003], ["S", "4a", 0.0678, 0.6115, 0.6402], ["S", "4a", 0.097, 0.1386, 0.6083]], "relaxed_in": "r²SCAN", "starting_structure": "a calculated one from the Alexandria database"}, "ground_state": {"method": "r²SCAN", "program": "our DFT code", "energy_above_hull_meV_per_atom": 6, "magnetic_order": "none"}, "notes_on_the_results": {"notes": ["VASP then ran DD-RSH-CAM on five of the defect's structures and on the perfect cell, with the atoms held. Those are the states that were stable in r²SCAN or might become so, and the hybrid hasn't tested any other charge. The valence-band top is the perfect cell's highest level, moved by r²SCAN's step from its k-point to the true top, and the gap of 3.3 eV is DD-RSH-CAM's by our DFT code. DD-RSH-CAM's share of exact exchange falls from 100% at short range to 18% at long range, which is the inverse of the crystal's electronic permittivity, and is half way between at 0.4 Å.", "As the Fermi level rises through the gap, the defect's charge goes from +2 to +1, then 0, then −1, then −2. (+2/+1) lies 0.56 eV above the valence-band top and 2.77 eV below the conduction-band bottom. (+1/0) lies 1.09 eV above the valence-band top and 2.24 eV below the conduction-band bottom. (0/−1) lies 2.38 eV above the valence-band top and 0.95 eV below the conduction-band bottom. (−1/−2) lies 2.60 eV above the valence-band top and 0.73 eV below the conduction-band bottom.", "Counting from the valence-band top, the study from r²SCAN's energies, in HSE06's gap of 2.7 eV, has (+2/+1) at 0.34 eV; (+1/0) at 0.76 eV; (0/−1) at 1.91 eV; (−1/−2) at 2.06 eV. That puts (+2/+1) 2.34 eV, (+1/0) 1.92 eV, (0/−1) 0.78 eV and (−1/−2) 0.63 eV below HSE06's conduction-band bottom.", "At a charge of +2, it has 2 S at 2.05 to 2.13 Å, where Zn had 4 S at 2.34 Å (of which 2 S are now 2.62 to 2.65 Å away). At a charge of +1, with one unpaired electron and 84% of the atoms' spin on three S, it has 2 S at 2.12 Å, where Zn had 4 S at 2.34 Å (of which 2 S are now 2.79 to 2.86 Å away), and lies 0.5 Å off the site. At a charge of 0, it has 3 S at 2.21 to 2.57 Å, where Zn had 4 S at 2.34 Å (of which 1 S is now 3.25 Å away), and lies 0.9 Å off the site. At a charge of −1, with one unpaired electron and 60% of the atoms' spin on one S, it has 2 S at 2.12 to 2.58 Å, where Zn had 4 S at 2.34 Å (of which 2 S are now 2.95 to 3.34 Å away), and lies 1.1 Å off the site. At a charge of −2, it has 2 S at 2.31 to 2.55 Å and 2 Cd at 2.68 to 2.73 Å, where Zn had 4 S at 2.34 Å (of which 2 S are now 3.44 to 3.47 Å away), and lies 1.6 Å off the site, and one S atom has moved 1.1 Å away from the defect's site.", "At a charge of +2, DD-RSH-CAM leaves a force of 0.9 eV/Å, net of any in the perfect cell, on an atom, so that state might gain up to some tenths of an eV by relaxing.", "The charge −1 is stable by only 0.11 eV, which is within this method's error, so it may not be stable at all."], "on_the_method": {"known_error": "This sort of defect wasn't checked systematically, but donors' levels deeper than 0.1 eV were 0.4 eV from measured ones on average, and anion vacancies' 0.2 eV."}}, "run_times": {"this_property": ["Our DFT code, r²SCAN DFPT permittivity and Born charges with their ground state (16 atoms, 48 k-points, 150-point k-mesh for the density and further k-points of its own for the field's response): 89 s on 16 vCPUs (AMD EPYC).", "Our DFT code, RPA@r²SCAN dielectric matrix at one q-point with its ground state (16 atoms, 2 k-points, 1,487 empty bands, 150 eV screening cutoff): 37 s on 16 vCPUs (Intel Xeon).", "Our DFT code, DD-RSH-CAM single point (16 atoms, 36 k-points): 2.0 min on 16 vCPUs (AMD EPYC).", "Our DFT code, r²SCAN single point (16 atoms, 36 k-points): 22 s on 4 vCPUs (AMD EPYC).", "Our DFT code, HSE06 single point (16 atoms, 36 k-points): 91 s on 16 vCPUs (AMD EPYC).", "Our DFT code, r²SCAN single point with band energies (16 atoms, 54 k-points, bands at 4 k-points): 28 s on 4 vCPUs (AMD EPYC).", "Our DFT code, r²SCAN DFPT Γ-point phonons, permittivity and Born charges with their ground state (16 atoms, 48 k-points, 150-point k-mesh for the density and further k-points of its own for the field's response): 2.8 min on 16 vCPUs (AMD EPYC).", "pydefect, finite-size charge corrections, 29 runs: 1 to 3 s each on 4 vCPUs (AMD EPYC), summing to 60 s.", "Its runs, timed or not, include those on the perfect crystal, and the semilocal search for the defect's structures."]}}